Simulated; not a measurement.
{"formula": "AuF5", "space_group": "C2/c", "property": "magnetocrystalline anisotropy and orbital moments", "method": {"name": "r²SCAN with spin–orbit coupling, by second variation with a local stand-in for r²SCAN's exchange–correlation kernel in the spins' response", "program": "dft", "known_error": "On 20 ferromagnetic metals in our tests, given their measured structures and orders, it had the measured easy direction for 15 and the anisotropy constant within a factor of two for 10, but another order can reverse its sign."}, "notes": ["These values belong to the calculated collinear order, which may well not be the real one, and another order would have others.", "The finest k-mesh has 2,160 points, with 98 empty bands and a smearing of 0.1 eV.", "An element's sites are numbered as they come in the structure.", "The remaining notes are on the crystal's structure and ground state.", "Without a U, r²SCAN+rVV10 can turn an insulating oxide or halide with moments into a metal.", "r²SCAN+rVV10 can give a metal moments that are too large, or that the real one lacks, and can choose the wrong order."], "caution": "The crystal's structure or ground state is in some doubt; see the notes after the results.", "structure": {"cell": {"a": 7.386, "b": 6.37, "c": 7.999, "beta": 119.98}, "sites": [["Au", "4a", 0, 0, 0], ["F", "4e", 0, 0.0533, 0.25], ["F", "8f", 0.0613, 0.2855, -0.0153], ["F", "8f", 0.2117, 0.4342, 0.3592]], "relaxed_in": "r²SCAN+rVV10", "starting_structure": "a calculated one from the Alexandria database"}, "values": {"anisotropy_constant_MJ_per_m3": null}, "ground_state": {"method": "r²SCAN+rVV10", "program": "dft", "energy_above_hull_meV_per_atom": 85, "magnetic_order": "ferromagnetic", "kind_of_order_is_decided_in_this_method": false}, "notes_on_the_results": {"notes": ["None of the figures below is given as a value, since it is an oxide or a halide that comes out as a metal, which is often false and then spoils the anisotropy.", "Spin–orbit coupling is added to the collinear state by second variation. In r²SCAN the spin moments within atomic spheres are Au 0.13, F2 0.11, F3 0.09 μB. The net spin moment gives μ₀M = 0.09 T.", "The easiest direction comes out as b. Spins along [201] cost 0.73 meV per magnetic atom more, and along [−0.07 0 1], the hardest, 2.73. The barrier between the first two is K = 1.44 MJ/m³, to within about 0.60 from the k-points and their smearing.", "Orbital moments within atomic spheres, in second variation, with the spins along b and then along [201], and positive where parallel to the atom's spin: Au 0.102 and 0.090; F2 0.044 and 0.003; F3 0.002 and 0.042 μB.", "The remaining notes are on the crystal's structure and ground state.", "The crystal lies 85 meV per atom above another structure of this formula, one built by analogy with a form of PtF₅, in space group P2_1/c.", "Another structure of this formula, a measured one (COD 1510145) in space group Pnma, lies 74 meV per atom below the crystal.", "The magnetic order is undecided, since the lowest states are too close to rank with confidence.", "Spin–orbit coupling takes the ground state's density of states at the Fermi level from 0.47 to 0.59 per eV per atom."]}, "run_times": {"this_property": ["r²SCAN single point with force-theorem magnetic anisotropy, 2 runs (12 atoms, 270 k-points, spin-polarised): 66 s and 3.6 min (2,160-point k-mesh for the non-self-consistent bands) on 16 vCPUs (Intel Xeon).", "pymatgen, Ewald sums of magnetic dipoles: 1 s on 4 vCPUs (AMD EPYC).", "Together these used 75 vCPU-minutes."]}}